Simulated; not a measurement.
{"formula": "C12H8P8", "space_group": "P-1", "property": "spin–orbit splittings at the band edges", "method": {"name": "r²SCAN with spin–orbit coupling", "program": "dft", "known_error": "In our tests on 11 semiconductors with no atom heavier than tellurium, r²SCAN's split-off energies were typically 5% under the measured ones (in Carrier and Wei, arXiv:cond-mat/0403409), while its gaps are usually too narrow, and its spin splittings have had only one test against measurement (Sakano et al., arXiv:1205.3005)."}, "notes": ["The bands, and so the gap, were made self-consistent with spin–orbit coupling, with no atom moved.", "The crystal has an inversion, which with time reversal keeps every level twofold, so no band's spins are split.", "Coordinates of k are in the reciprocal axes of the conventional cell.", "The remaining notes are on the crystal's structure and ground state.", "In a crystal of molecules, the gap in r²SCAN+rVV10 was typically 35 to 45% narrower than by G₀W₀ in our tests."], "structure": {"cell": {"a": 7.735, "b": 9.922, "c": 10.523, "alpha": 87.45, "beta": 76.21, "gamma": 81.11}, "sites": [["C", "2i", 0.0055, 0.1797, 0.0559], ["C", "2i", 0.0391, 0.2944, 0.9786], ["C", "2i", 0.1133, 0.1326, 0.1423], ["C", "2i", 0.161, 0.519, 0.6723], ["C", "2i", 0.1795, 0.363, 0.9874], ["C", "2i", 0.1962, 0.3788, 0.6514], ["C", "2i", 0.2547, 0.2027, 0.1525], ["C", "2i", 0.2864, 0.318, 0.0746], ["C", "2i", 0.2956, 0.588, 0.6926], ["C", "2i", 0.3659, 0.3071, 0.6517], ["C", "2i", 0.467, 0.5178, 0.689], ["C", "2i", 0.4965, 0.6226, 0.3309], ["H", "2i", 0.0452, 0.6693, 0.0885], ["H", "2i", 0.0285, 0.5745, 0.6724], ["H", "2i", 0.1054, 0.8728, 0.9502], ["H", "2i", 0.0911, 0.3253, 0.6354], ["H", "2i", 0.205, 0.4523, 0.9268], ["H", "2i", 0.2692, 0.6971, 0.7086], ["H", "2i", 0.3953, 0.3722, 0.0815], ["H", "2i", 0.4271, 0.4266, 0.3003], ["P", "2i", 0.0738, 0.9799, 0.2419], ["P", "2i", 0.1653, 0.0598, 0.4043], ["P", "2i", 0.2719, 0.7163, 0.3373], ["P", "2i", 0.3024, 0.8691, 0.4764], ["P", "2i", 0.3231, 0.8381, 0.1525], ["P", "2i", 0.3929, 0.1424, 0.2685], ["P", "2i", 0.4142, 0.1228, 0.6286], ["P", "2i", 0.4541, 0.0506, 0.8257]], "relaxed_in": "r²SCAN+rVV10", "starting_structure": "a measured one from the Crystallography Open Database"}, "values": {"r²SCAN_gap_without_the_coupling_eV": 2.21, "r²SCAN_gap_with_the_coupling_eV": 2.21, "valence_top_at": "Γ", "conduction_bottom_at": "zone-boundary point k = (0.5, 0, 0.5)", "valence_spin_splitting_meV": 0, "valence_spin_splitting_coefficient_α_eV_Å": 0, "conduction_spin_splitting_meV": 0, "conduction_spin_splitting_coefficient_α_eV_Å": 0}, "ground_state": {"method": "r²SCAN+rVV10", "program": "dft", "energy_above_hull_meV_per_atom": 152, "magnetic_order": "none"}, "notes_on_the_results": {"notes": ["Without the coupling, neither edge is a threefold level that lies clear of the other bands, so no split-off energy is given."]}, "run_times": {"this_property": ["r²SCAN single point, 2 runs (56 atoms): 15 s (12 k-points) and 34 s (60 k-points) on 16 vCPUs (Intel Xeon).", "r²SCAN single point with band energies, 3 runs (56 atoms, 12 k-points): from 23 s (bands at 15 k-points) to 48 s (bands at 65 k-points) on 16 vCPUs (Intel Xeon), summing to 1.7 min.", "r²SCAN+SOC single point with band energies (56 atoms, 12 k-points, with a search for the band edges over many further k-points): 40 s on 16 vCPUs (Intel Xeon).", "Together these used 51 vCPU-minutes."]}}